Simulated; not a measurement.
{"formula": "Mg10Ir19B16", "space_group": "I-43m", "property": "Bader charges", "method": {"name": "r²SCAN, with Bader's analysis of the density", "program": "our DFT code", "known_error": "In our tests on over 100 crystals, our DFT code's and VASP's mean charges of an element differed by 0.01 e in the median, and by about 0.3 e at most, in perchlorates, where our DFT code's match a calculation with all the electrons."}, "notes": ["Sites are numbered by element in the order of the structure's list, and are given only where an element's atoms differ by 0.05 e or more.", "A Bader charge is not an oxidation state: in a salt it's usually smaller, and in an alloy it also counts how the atoms share the space.", "Our own script averages the atoms' charges, and gives any maximum of the density on a bond between two like atoms of a non-metal or metalloid to those atoms.", "Electrons between the atoms, as in an electride, count as an atom's unless the density has a maximum there.", "The values leave out spin–orbit coupling."], "values": {"mean_charges_e": {"Mg": 1.65, "Ir": -0.94, "B": 0.08}, "charges_of_unlike_sites_e": {"Ir1": -1.42, "Ir2": -0.72, "Ir3": -1.0, "B1": 0.17, "B2": 0.05}, "mean_basin_volumes_Å3": {"Mg": 6.0, "Ir": 21.2, "B": 7.9}}, "structure": {"cell": {"a": 10.568}, "sites": [["Mg", "8c", 0.1676, 0.1676, 0.1676], ["Mg", "12e", 0.3459, 0, 0], ["Ir", "2a", 0, 0, 0], ["Ir", "12d", 0.25, 0.5, 0], ["Ir", "24g", 0.2481, 0.2481, 0.4304], ["B", "8c", 0.3886, 0.3886, 0.3886], ["B", "24g", 0.1634, 0.1634, 0.5879]], "relaxed_in": "r²SCAN", "starting_structure": "a calculated one from the Materials Project"}, "ground_state": {"method": "r²SCAN", "program": "our DFT code", "energy_above_hull_meV_per_atom": 0, "magnetic_order": "none"}, "run_times": {"this_property": ["Our DFT code, r²SCAN single point with Bader charges (45 atoms, 6×6×6 k-mesh): 76 s on 16 vCPUs (AMD EPYC)."]}}